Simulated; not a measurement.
{"formula": "CrMn2Fe5", "space_group": "I4/mmm", "property": "orbital make-up of the electronic states", "method": {"name": "r²SCAN, with Löwdin's projections of the states", "program": "our DFT code", "known_error": "In our tests on 61 crystals, our DFT code and VASP agreed within 0.05 eV on a centre and 1 point on a share nine times in ten, but another choice of orbitals often changes a share by 10 to 60% of itself, and typically moves a centre by 0.1 eV, or by 0.3 for an early metal's d and 0.7 for a metal's p."}, "notes": ["Our DFT code projects the states on free atoms' orbitals, made orthogonal by Löwdin's method, and our own script averages over energy, so counts and shares are approximate.", "A shell's centre is the mean energy of the middle 80% of its filled states, over all its element's atoms, and its marks are the means around their 10% and 90% points. Its count includes its share of the bonds, so a formally empty shell has one too.", "Energies are from the Fermi level, and states are counted down to −12 eV, or −17 for Cr 3d. A shell may have gaps between its marks, so its centre is a mean and needn't be a level. Weight in a distant band can pull a mark far out, and the centre too.", "Densities of states are of both spins, and are converged to about 5%, except beside narrow peaks and in dips. Those at the Fermi level are averaged over about 0.1 eV, so beside a steep edge they take in its tail.", "The rest of the states lies in shells that aren't named, such as most elements' outer s, or in no orbital, as between the atoms. Most metals' empty p shells aren't projected on, so their neighbours' counts and shares take in part of that weight.", "The remaining notes are on the crystal's structure and ground state.", "r²SCAN puts the magnetic metals Cr, Fe and Co too low in energy beside many of their compounds, so one that has been made can seem unstable, most of all where that element is among its competing phases.", "r²SCAN can give a metal moments that are too large, or that the real one lacks, and can choose the wrong order."], "values": {"filled_shells": {"Cr 3d": {"electrons_per_atom": 5.0, "centre_eV": -3.22, "lower_mark_eV": -4.4, "upper_mark_eV": -1.5}, "Mn 3d": {"electrons_per_atom": 5.8, "centre_eV": -1.86, "lower_mark_eV": -4.2, "upper_mark_eV": -0.5}, "Fe 3d": {"electrons_per_atom": 6.7, "centre_eV": -2.55, "lower_mark_eV": -4.4, "upper_mark_eV": -0.7}}, "states_at_the_fermi_level_per_eV_per_atom": 0.78, "mean_states_per_eV_per_atom_in_ranges_from_the_fermi_level": {"−1.5 to 0 eV": 1.41, "−0.3 to 0 eV": 1.02, "0 to 0.3 eV": 0.7, "0 to 1.5 eV": 0.88}, "shares_at_the_fermi_level_percent": {"Fe 3d": 57, "Mn 3d": 23, "Cr 3d": 6, "the rest": 13}, "states_at_the_fermi_level_per_eV_per_atom_of_its_element": {"Cr 3d": 0.4, "Mn 3d": 0.72, "Fe 3d": 0.72}}, "structure": {"cell": {"a": 5.891, "c": 5.68}, "sites": [["Cr", "2a", 0, 0, 0], ["Mn", "4c", 0, 0.5, 0], ["Fe", "2b", 0, 0, 0.5], ["Fe", "8f", 0.25, 0.25, 0.25]], "relaxed_in": "r²SCAN", "starting_structure": "a calculated one from the Alexandria database"}, "ground_state": {"method": "r²SCAN", "program": "our DFT code", "energy_above_hull_meV_per_atom": 163, "magnetic_order": "ferrimagnetic"}, "notes_on_the_results": {"notes": ["Within 1.5 eV of the Fermi level the density of states, per eV and atom and averaged over about 0.1 eV, is highest (1.96) at −1.40 eV. It stays above half of that from −2.23 to −0.08 eV, which reaches beyond those 1.5 eV. Within 1.5 eV of the Fermi level it is lowest (0.70) at +0.10 eV."]}, "run_times": {"this_property": ["Our DFT code, r²SCAN single point with density of states (8 atoms, 9×9×9 k-mesh, 16×16×16 k-mesh for the density of states, spin-polarised): 59 s on 16 vCPUs (Intel Xeon)."]}}